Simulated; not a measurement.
{"material": "amorphous As₁₃Ge₁₀Te₇₇", "family": "infrared chalcogenide glasses", "design": {"base": "Te", "second": "As", "second_percent": 13, "third": "Ge", "third_percent": 10, "fourth": null, "fourth_percent": 0}, "nominal_atomic_percent": {"As": 13.0, "Ge": 10.0, "Te": 77.0}, "method": "A learned potential (a NEP) cooled 6 melts of about 100 atoms (starting temperature 1200 K) at 0.7 K/ps, under 0.3 GPa, and another, PET-MAD, annealed them. r²SCAN+rVV10 then relaxed each glass's atoms and volume at 0 K. The melts were cooled under a load, which was chosen to bring six trial glasses near their measured densities. So fast a quench leaves more disorder than a real glass has, and the composition may really crystallise or unmix. VASP then calculated the cells in r²SCAN+rVV10 at one k-point, without spin. A cell counts as relaxed if no force is over 0.15 eV/Å. A learned potential proposes how the ions follow a strain or a field, and directions in which it slides are pinned. That can leave one cell's modulus a fifth too high. The moduli are Voigt's averages, an upper bound. Neighbours are counted within 0.4 Å of the sum of their covalent radii but not across four-membered rings, and their means are over the atoms. The mean bond length averages each kind of bond's median. The formation energy is from the elements' crystals and molecules, whose runs had their own cutoff and k-meshes, with no correction. The electrons' responses are plain r²SCAN's. The spectrum is of independent electrons on a finer mesh, with the empty bands raised by HSE06's shift. Tauc's line is fitted where α is 100,000 to 400,000 per cm. The index is at 1550 nm, from that spectrum alone. The index leaves out the defects' absorption, below the Tauc gap or under 0.25 eV in r²SCAN. A nearly gapless cell's index can be a fifth from the others'.", "check_against_measurements": {"summary": "Against measurements on chalcogenide films and glasses, this method's mean error, and its root-mean-square error in a change, were: density 3% low and 4% (32 cases, and 1 with no value); Young's modulus 14% low and 20% (32 cases); index 7% high and 11% (18 cases); dielectric constant κ 4% high and 24% (8 cases, and 2 with no value); Tauc gap 22% low and 29% (27 cases). Over amorphous materials of all sorts, they were 1% high and 2% for 50 bond lengths, and 1% high and 13% for 53 coordination numbers. Between like materials the Tauc gap did no better than predicting no change. There were too few cases to judge dielectric constant κ. No formation energy or thermal conductivity was compared.", "properties": {"density": {"bar": "met", "least_change_taken_as_resolved": "10%"}, "Young's modulus": {"bar": "missed, with an error in a change of 20%, against a bar of 13% and 44% for predicting no change", "least_change_taken_as_resolved": "22%"}, "refractive index": {"bar": "missed, with an error in a change of 11%, against a bar of 3.5% and 22% for predicting no change", "least_change_taken_as_resolved": "13%"}, "mean bond length": {"bar": "missed, with an error in a change of 2.7% among films, against a bar of 2% and 22% for predicting no change", "least_change_taken_as_resolved": "4%"}, "mean coordination number": {"bar": "missed, with an error in a change of 13% (15% among films), against a bar of 10% and 69% for predicting no change", "least_change_taken_as_resolved": "17%"}}, "failed": {"Tauc gap, between like materials": "an error in a change of 29%, against a bar of 9% and 24% for predicting no change"}}, "remarks": ["Tauc's line is fitted to the cells' mean r²SCAN spectrum of independent electrons, raised by that much, where α is 100,000 to 400,000 cm⁻¹."], "density_g_per_cm3": {"mean": 5.495, "standard_error": 0.028, "cells": 6}, "youngs_modulus_gpa": {"mean": 18.84, "standard_error": 0.676, "cells": 6}, "refractive_index": {"mean": 4.579, "standard_error": 0.032, "cells": 4}, "tauc_gap_ev": {"mean": 0.622, "standard_error": 0.045, "cells": 4}, "mean_coordination": {"mean": 2.467, "standard_error": 0.017, "cells": 6}, "mean_bond_length_angstrom": {"mean": 2.717, "standard_error": 0.002, "cells": 6}, "formation_energy_ev_per_atom": {"mean": 0.096, "standard_error": 0.001, "cells": 6}, "reuss_lower_bound_on_youngs_modulus_gpa": 16.572, "neighbours": {"As": {"As": {"number": 0.59, "median_distance_angstrom": 2.489}, "Ge": {"number": 0.205, "median_distance_angstrom": 2.499}, "Te": {"number": 2.231, "median_distance_angstrom": 2.651}}, "Ge": {"As": {"number": 0.267, "median_distance_angstrom": 2.499}, "Ge": {"number": 0.033, "median_distance_angstrom": 2.487}, "Te": {"number": 3.55, "median_distance_angstrom": 2.63}}, "Te": {"As": {"number": 0.377, "median_distance_angstrom": 2.651}, "Ge": {"number": 0.461, "median_distance_angstrom": 2.63}, "Te": {"number": 1.355, "median_distance_angstrom": 2.841}}}, "spectrum": {"note": "Near and below the gap it includes the defect states that so fast a quench leaves.", "photon_energy_ev": [0.1, 0.6, 1.1, 1.6, 2.1, 2.6, 3.1, 3.6], "epsilon_2": [0.0, 6.336, 8.117, 15.063, 18.116, 17.835, 15.231, 12.104]}, "notes_on_the_results": {"remarks": ["Cell 1 gave no response to a field. Its gap in r²SCAN is under 0.25 eV, which is too narrow for a finite field.", "Cell 2 gave no response to a field. Its gap in r²SCAN is under 0.25 eV, which is too narrow for a finite field.", "Cell 3 gave no response to a field. Its gap in r²SCAN is under 0.25 eV, which is too narrow for a finite field.", "Cell 4 gave no response to a field. The electrons didn't reach self-consistency.", "HSE06's highest filled and lowest empty levels at Γ, which may be a defect's, lie 0.18, 0.32, 0.25, 0.95 eV apart in the cells. It puts the six levels on each side of the gap 0.30 eV further apart, on average, than r²SCAN does.", "The cells' own indices are 4.570, 4.491, 4.615, 4.646, and those cells' mean density is 5.498 g/cm³.", "These cells' mean spectrum absorbs at the index's wavelength (α is about 40,000 cm⁻¹), so that figure is the real part."]}, "run_times": ["melt and quench on a learned NEP in LAMMPS, and an anneal on PET-MAD-S 1.6, 6 runs (97 to 103 atoms): 1,032 to 1,193 s each on 4 vCPUs (AMD EPYC).", "r²SCAN+rVV10 relaxation in VASP, 6 runs (97 to 103 atoms): 824 to 4,047 s each on 16 vCPUs (AMD EPYC, Intel Xeon).", "a step, with no result, 4 runs: 77 to 9,850 s each on 16 vCPUs (AMD EPYC, Intel Xeon).", "r²SCAN+rVV10 elastic constants in VASP, 6 runs (97 to 103 atoms): 1,019 to 2,118 s each on 16 vCPUs (AMD EPYC).", "HSE06 levels in VASP, 4 runs (97 to 103 atoms): 180 to 286 s each on 16 vCPUs (AMD EPYC).", "r²SCAN optical spectrum in VASP, 4 runs (97 to 103 atoms): 369 to 1,272 s each on 16 vCPUs (AMD EPYC, Intel Xeon)."]}